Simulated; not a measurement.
{"formula": "DyCl3", "space_group": "Cmcm", "property": "Seebeck coefficient against doping and temperature", "of": {"carriers": "electrons"}, "method": {"name": "Boltzmann equation at a constant relaxation time, on r²SCAN's bands with spin–orbit coupling and without rVV10", "program": "VASP 6.6.1 and BoltzTraP2 26.3.1", "known_error": "In our only tests with gaps over 1 eV in r²SCAN, on three oxides and TiCoSb, whose gaps reach 2.2 eV, it fell short of all 14 measured coefficients, typically by a third. Our checks add no k-points between the lines that a note describes, so a value can occasionally be off by several times what they show, above all where many bands cross near an edge, as in a supercell."}, "notes": ["The bands are VASP's, with its own PAW files, since our DFT code can't give spin–orbit coupling with the PAW files that we made to hold 4f in the core. So their gap without the coupling can differ from the ground state's.", "Each mass is that of one parabolic band with as many electrons and the same conductivity or Seebeck coefficient.", "The values without an axis are for grains of all orientations side by side.", "While one sign of carrier conducts, the coefficient depends on how the relaxation time changes with energy, and not on its length. The second set of values has scattering in proportion to the density of states, which in doped crystals missed measurements by more, nearly always falling short, and sometimes had the wrong sign.", "The highest power factor is sought among the dopings of 10¹⁷ to 10²¹ per cm³ that give the coefficient the carriers' own sign, and leave the Fermi level within 0.5 eV of the gap.", "Doping only moves the Fermi level in the static crystal's bands, which is crude at 10²¹ per cm³. Phonon drag and polarons are left out, and whether the crystal can be so doped or so heated isn't calculated.", "The remaining notes are on the crystal's structure and ground state.", "Dy is calculated as trivalent, with its 4f electrons held in the core, so their moment and levels are left out. Its PAW file is pslibrary's, regenerated with an added f projector that was set by agreement with VASP.", "The gap in r²SCAN+rVV10 is usually too narrow, but the 4f levels that are left out, above all Pr's and Tb's, can really lie inside a wide gap, and make the real one narrower still."], "values": {"net_doping_per_cm3": [1e+18, 1e+19, 1e+20, 1e+21], "seebeck_coefficient_microvolt_per_K": {"300 K": [-514, -318, -138, -37], "600 K": [-604, -407, -216, -75], "900 K": [-660, -462, -268, -106]}, "seebeck_coefficient_with_scattering_by_density_of_states_microvolt_per_K": {"300 K": [-471, -276, -105, -11], "600 K": [-557, -359, -171, -30], "900 K": [-605, -407, -214, -54]}, "seebeck_coefficient_by_axis_microvolt_per_K": {"a": {"300 K": [-517, -320, -141, -43], "600 K": [-611, -413, -223, -86], "900 K": [-672, -474, -280, -123]}, "b": {"300 K": [-515, -318, -139, -37], "600 K": [-604, -407, -216, -72], "900 K": [-657, -459, -265, -98]}, "c": {"300 K": [-509, -313, -133, null], "600 K": [-592, -394, -202, -47], "900 K": [-637, -439, -244, -70]}}, "conductivity_over_relaxation_time_1e18_per_ohm_m_s": {"300 K": [0.025, 0.25, 2.5, 23], "600 K": [0.024, 0.24, 2.4, 23], "900 K": [0.024, 0.24, 2.4, 22]}, "conductivity_over_relaxation_time_by_axis_1e18_per_ohm_m_s": {"a": {"300 K": [0.031, 0.31, 3.2, 33], "600 K": [0.032, 0.32, 3.2, 34], "900 K": [0.033, 0.33, 3.3, 34]}, "b": {"300 K": [0.025, 0.25, 2.5, 23], "600 K": [0.025, 0.25, 2.5, 23], "900 K": [0.024, 0.24, 2.4, 22]}, "c": {"300 K": [0.018, 0.18, 1.7, null], "600 K": [0.017, 0.17, 1.6, 12], "900 K": [0.015, 0.15, 1.4, 10]}}, "fermi_level_above_the_conduction_band_bottom_eV": {"300 K": [-0.09, -0.03, 0.06, 0.3], "600 K": [-0.23, -0.11, 0.02, 0.28], "900 K": [-0.4, -0.22, -0.03, 0.26]}, "conductivity_mass_in_electron_masses": {"300 K": [1.1, 1.1, 1.1, 1.2], "600 K": [1.2, 1.2, 1.2, 1.2], "900 K": [1.2, 1.2, 1.2, 1.3]}, "seebeck_mass_in_electron_masses": {"300 K": [1.2, 1.2, 1.2, 1.2], "600 K": [1.2, 1.2, 1.2, 1.3], "900 K": [1.2, 1.2, 1.2, 1.3]}, "highest_power_factor_over_relaxation_time_1e10_W_per_m_K2_s": {"300 K": 4.7, "600 K": 13, "900 K": 25}, "doping_at_that_power_factor_per_cm3": {"300 K": 1e+20, "600 K": 3e+20, "900 K": 7e+20}, "seebeck_coefficient_at_that_power_factor_microvolt_per_K": {"300 K": -131, "600 K": -128, "900 K": -128}, "gap_of_these_bands_eV": 3.99}, "structure": {"cell": {"a": 3.781, "b": 11.759, "c": 8.444}, "sites": [["Dy", "4c", 0, 0.2427, 0.25], ["Cl", "4c", 0, 0.5848, 0.25], ["Cl", "8f", 0, 0.1477, 0.5664]], "relaxed_in": "r²SCAN+rVV10", "starting_structure": "a measured one from the Crystallography Open Database"}, "ground_state": {"method": "r²SCAN+rVV10", "program": "our DFT code", "energy_above_hull_meV_per_atom": 0, "magnetic_order_without_4f_moments": "none"}, "notes_on_the_results": {"notes": ["The bands have a gap of 3.99 eV, against a gap of 4.02 eV without spin–orbit coupling. The 4f electrons of Dy are held in the core. That leaves out their moments, which would scatter the carriers, and their levels, which may lie in the gap and trap them.", "Within 0.3 eV of their bottom, the conduction bands have minima at the zone-boundary point k = (0, 1, 0) (one valley). Here k is in the reciprocal axes of the conventional cell. Valleys with a barrier of under 15 meV between them count as one. Where two bands cross, the interpolation can make the crossing look like a valley.", "The sums count the calculated bands' states within 1.2 eV of the band edges, with BoltzTraP2's limit on the Fermi function's argument (fd._FD_XMAX) set to 60. For the second set, our script finds the mean squared velocity at each energy in bins of 0.005 meV, on up to eight randomly shifted k-meshes.", "BoltzTraP2 interpolated the bands from 541 k-points that symmetry leaves distinct, and misses further points near the edges by about 1 meV. The crystal's lattice planes lie up to 8.4 Å apart, so each k-point near a band edge was put on a line of 16 across the zone, at right angles to those planes. As a check, the sums were repeated with lines of half as many, and with a Fourier series that is smoother from one line to the next, each time with other random shifts. That changes the given tables of Seebeck coefficients and conductivities by 4% or less, with a coefficient's size taken as at least 86 μV/K and at most 500. Any that it changes by over 5%, or doesn't give, is null, as is an axis's coefficient wherever its conductivity is. So is any mass or power factor that rests on one, or itself changes by over 10%, or whose best doping isn't settled."]}, "run_times": {"this_property": ["VASP, r²SCAN single point, 2 runs (8 atoms): 40 s (45 k-points, light settings) and 88 s (120 k-points) on 4 vCPUs.", "VASP, r²SCAN single point with band energies (8 atoms, 48 k-points, bands at 91 k-points): 3.0 min on 4 vCPUs (AMD EPYC).", "VASP, r²SCAN+SOC single point with band energies, 5 runs (8 atoms, 48 k-points): from 6.7 min (bands at 32 k-points) to 15 min (bands at 193 k-points) on 16 vCPUs, summing to 56 min.", "BoltzTraP2, band interpolation and Boltzmann transport, 3 runs (8 atoms, 9 bands): from 16 s to 24 s (both of those: 541 irreducible k-points) on 4 vCPUs (AMD EPYC), summing to 59 s.", "BoltzTraP2, band interpolation and search for valleys (8 atoms, 9 bands, 161 irreducible k-points): 2 s on 4 vCPUs (Intel Xeon).", "Together these used 15 vCPU-hours."]}}